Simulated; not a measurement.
{"formula": "Sr2Co2As2N", "space_group": "C2/m", "property": "altermagnetism and spin splitting", "method": {"name": "r²SCAN", "program": "dft", "known_error": "Its classing of a given order agreed with a second analysis for all 137 antiferromagnets in our tests, so it is as sure as the calculated order and structure."}, "notes": ["In the calculated order, spins are opposed in half of the Co–Co pairs at 3.06 Å and in all at 3.55 Å. The real crystal's pattern can be another.", "The remaining notes are on the crystal's structure and ground state.", "r²SCAN can give a metal moments that are too large, or that the real one lacks, and can choose the wrong order."], "caution": "The crystal's structure or ground state is in some doubt; see the notes after the results.", "values": {"is_altermagnet": false, "largest_spin_moment_within_a_sphere_μB": 1.5}, "structure": {"cell": {"a": 11.323, "b": 3.959, "c": 7.137, "beta": 124.13}, "sites": [["Sr", "4i", 0.4455, 0, 0.6996], ["Co", "4i", 0.1767, 0, 0.0673], ["As", "4i", 0.1886, 0, 0.7411], ["N", "2a", 0, 0, 0]], "relaxed_in": "r²SCAN", "starting_structure": "a calculated one from the Alexandria database"}, "ground_state": {"method": "r²SCAN", "program": "dft", "energy_above_hull_meV_per_atom": 0, "magnetic_order": "antiferromagnetic"}, "notes_on_the_results": {"notes": ["It isn't an altermagnet, since a translation takes one spin's atoms to the other's, which makes the two spins' bands the same at every k-point. None of the orders that were searched is one.", "The remaining notes are on the crystal's structure and ground state.", "In its magnetic order, a distortion strains the crystal by up to 1.2% and shifts atoms by up to 0.08 Å, which is averaged out in the structure that is given."]}}